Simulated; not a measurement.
{"material": "amorphous SiO₂/largely crystalline HfO₂ with an oxide layer of 75% Al and 25% Ag", "family": "dipole layers between amorphous silica and largely crystalline hafnia", "design": {"dopant": "Al", "codopant": "Ag", "share": 25}, "added_cations_1e14_per_cm2": {"Ag": 1.81, "Al": 5.44}, "method": "Learned potentials made this structure. NEP89 quenched the two films, and PET-MAD relaxed them, and then, with every mass set to 25 u, melted the middle of the stack at 5000 K, held it at 3200 K for 4.5 ps, cooled it to 1400 K in 9 ps and then to 100 K, and relaxed it. r²SCAN at 500 eV (PAW, Γ point, dipole correction) then relaxed it for up to 12 steps, towards 0.12 eV/Å. Atoms tagged 0 stayed where the potentials put them, and those tagged 2 moved as one body. The undoped stacks' and crystalline oxides' values were calculated beforehand in the DFT code, with the same PAW files. A threshold shift is the vacuum step of a blank, which is the same stack with a layer of HfO₂, less this stack's.", "check_against_measurements": "This method missed its check: for six elements, differences between mean shifts were 0.32 V off, where 0.25 was allowed and predicting no change gives 0.44. That supports a large change's direction, and not its size. The other quantities are unchecked. No measured shift was compared for Ag. Measured with Al alone, in other stacks: +40 mV for each 10¹⁴/cm² (Suarez-Segovia et al., IEEE Electron Device Letters), and +0.12 V for 0.56 nm of its oxide (Zheng et al., IEEE Transactions on Electron Devices, 2022).", "limits": "There is no silicon channel, gate metal or fixed charge, and the layer was put at the interface by hand. The potentials have no explicit long-range electrostatics. PET-MAD's energies favour large dipoles more than r²SCAN's do, so it probably exaggerates differences between layers. The slab's free faces can set its gap. The melt's height is fixed by an assumed volume for each oxide, which the added thickness mostly repeats.", "note": "This is one small glass. Its step scatters from glass to glass by 0.6 to 1.2 V, depending on the layer, so only the mean of many is a prediction. A state's shares are as the DFT code divides it among the atoms, and another division would give other shares.", "zero_of_the_shifts": "The blank only adds HfO₂ to HfO₂, which should shift nothing, yet its vacuum step lies 0.26 ± 0.05 V from that of the stack with no layer, for an unknown cause. So the zero of these shifts is unsure by about that much, and those from the blank were mostly more negative than the measured ones.", "threshold_shift_of_all_cells_V": {"mean": -0.353, "standard_error": 0.078, "cells": 125, "mean_from_the_stack_with_no_layer": -0.095}, "left_out_of_the_mean_because": "the gap was under 0.2 eV", "r2SCAN": {"vacuum_step_hafnia_less_silica_eV": -3.648, "slab_gap_eV": 0.033, "highest_filled_state_shares": {"O": 0.95, "Si": 0.04, "Hf": 0.0, "Al": 0.0, "Ag": 0.0}, "lowest_empty_state_shares": {"O": 0.44, "Si": 0.02, "Hf": 0.04, "Al": 0.04, "Ag": 0.45}, "threshold_shift_V": 1.724, "largest_force_left_eV_per_angstrom": 0.109, "dopants": {"Ag": {"effective_coordination_number": 2.87, "oxygen_bond_angstrom": 2.308, "share_of_its_oxygens_on_Si": 0.4, "share_of_its_oxygens_on_Hf": 0.4}, "Al": {"effective_coordination_number": 3.88, "oxygen_bond_angstrom": 1.759, "share_of_its_oxygens_on_Si": 0.21, "share_of_its_oxygens_on_Hf": 0.63}}, "Si_O_Si_bridges": 45, "oxygens_on_one_Si": 6, "O_O_bonds": 0}, "structure_from_the_learned_potentials": {"cell_angstrom": [10.5, 10.5, 28.0], "elements": "O O O O O Si O Si O O O O Si O Si O Si O Si O O O O Si O Si Si Si O Si O O O Si O Si Si O Si Si O O Si O O Si O Si O O O O O O O Si Si O O O O Si O O O O O O Si O O Si O O O O Hf O Hf Hf Hf Hf O O O O O O O Hf O O O O O O Hf O Hf Hf O O O O O O Hf O O O O Hf O Hf O O O Hf O Hf O O O O Hf O O O O O Hf Hf Hf O O Hf Hf O O Hf O Hf Hf Hf O Al Ag O O O Al O O O O O Al O Ag Al Al Al", "tags": "111010001010100110011111111010010001111111010010001100111010000001000010112111222221212221211121221211112122112121212222221122122212111112112112111111111111111111", "positions_angstrom": [[4.434, 1.292, 11.093], [2.642, 7.572, 9.615], [6.349, 5.653, 11.754], [7.817, 4.798, 7.8], [0.054, 4.067, 11.968], [1.522, 1.25, 6.05], [5.402, 3.393, 7.544], [4.64, 0.647, 6.181], [4.228, 1.38, 13.735], [2.52, 8.545, 5.23], [4.135, 4.401, 9.639], [1.077, 5.396, 6.53], [3.689, 10.342, 10.887], [9.558, 6.74, 7.762], [8.636, 4.002, 6.644], [9.606, 1.005, 9.347], [2.156, 6.862, 10.942], [3.071, 0.876, 5.936], [10.462, 2.067, 8.403], [4.993, 7.925, 13.445], [1.767, 7.826, 12.193], [7.673, 6.773, 9.657], [0.089, 9.583, 11.052], [10.026, 5.326, 11.127], [0.358, 1.528, 11.658], [1.164, 9.37, 12.281], [5.841, 8.857, 12.482], [1.106, 8.886, 5.947], [8.948, 6.258, 11.942], [4.436, 5.568, 5.548], [0.708, 10.421, 5.487], [0.707, 2.998, 9.537], [4.964, 9.688, 5.547], [10.241, 6.297, 6.342], [1.336, 2.779, 5.444], [7.587, 0.8, 13.107], [3.633, 4.278, 11.147], [8.464, 0.527, 11.768], [4.977, 1.962, 12.46], [9.821, 0.517, 10.899], [3.187, 5.772, 11.6], [0.781, 6.138, 10.568], [2.011, 4.146, 6.076], [8.428, 1.067, 14.465], [1.316, 8.785, 7.574], [4.153, 4.334, 8.028], [2.453, 3.229, 11.429], [5.995, 3.208, 6.019], [0.04, 7.7, 5.564], [4.352, 5.691, 7.169], [7.155, 8.143, 11.843], [4.423, 2.764, 16.219], [7.597, 3.036, 5.914], [9.241, 5.176, 5.675], [3.0, 10.07, 9.438], [0.902, 2.931, 11.129], [7.449, 6.686, 11.259], [9.753, 3.099, 7.385], [2.268, 9.778, 15.638], [5.626, 4.54, 5.154], [3.855, 8.33, 7.469], [4.02, 8.399, 5.839], [4.667, 7.1, 5.103], [5.421, 1.825, 5.415], [1.115, 1.322, 7.595], [4.859, 9.281, 11.256], [2.792, 3.655, 7.43], [5.012, 0.698, 7.765], [2.661, 8.774, 8.491], [3.067, 4.83, 5.034], [4.77, 3.652, 12.227], [8.626, 5.834, 8.73], [4.401, 0.351, 17.072], [4.666, 5.253, 14.405], [2.296, 2.112, 22.964], [5.97, 8.634, 18.773], [4.095, 9.784, 18.768], [8.886, 8.481, 18.358], [7.546, 8.51, 22.537], [2.294, 5.924, 21.442], [0.546, 8.511, 22.54], [0.546, 3.26, 22.539], [7.546, 7.037, 21.149], [9.339, 0.371, 19.334], [0.545, 9.762, 20.955], [2.496, 10.262, 12.014], [0.546, 1.789, 21.15], [5.797, 7.365, 22.963], [0.546, 4.512, 20.957], [5.381, 6.99, 17.851], [9.294, 9.804, 22.91], [3.609, 7.913, 18.145], [2.458, 5.624, 19.265], [0.898, 7.869, 18.13], [9.295, 2.112, 22.963], [7.502, 0.52, 17.192], [4.046, 8.51, 22.54], [7.545, 1.787, 21.149], [3.203, 0.96, 15.384], [5.795, 5.924, 21.441], [5.77, 3.217, 18.781], [2.358, 2.958, 18.956], [5.944, 5.707, 19.29], [10.36, 7.613, 15.748], [2.295, 7.363, 22.966], [9.157, 5.786, 19.33], [5.794, 0.674, 21.439], [9.295, 7.363, 22.965], [5.761, 0.597, 19.256], [2.222, 10.497, 19.135], [4.043, 4.51, 20.958], [0.392, 9.76, 18.654], [7.545, 9.761, 20.953], [2.221, 6.49, 17.328], [4.044, 9.76, 20.956], [2.12, 4.617, 15.712], [2.293, 9.805, 22.914], [2.295, 0.675, 21.44], [0.546, 7.038, 21.15], [9.296, 0.675, 21.438], [5.795, 2.114, 22.964], [5.795, 4.556, 22.916], [5.913, 7.242, 16.037], [9.11, 3.137, 19.179], [7.545, 3.259, 22.54], [4.046, 1.788, 21.15], [9.654, 3.49, 15.309], [4.045, 7.036, 21.153], [7.543, 4.511, 20.956], [2.292, 4.555, 22.916], [7.652, 4.351, 18.822], [9.296, 5.924, 21.44], [7.58, 9.87, 18.863], [0.249, 2.499, 17.3], [7.501, 2.973, 16.744], [5.864, 1.788, 17.409], [3.885, 4.113, 18.998], [9.295, 4.553, 22.913], [3.071, 7.11, 15.624], [9.123, 1.526, 16.29], [5.796, 9.805, 22.913], [0.48, 3.777, 18.906], [9.581, 6.798, 17.566], [4.045, 3.259, 22.541], [4.114, 5.274, 17.282], [0.847, 3.379, 15.831], [1.627, 6.316, 14.025], [1.675, 2.057, 15.07], [6.514, 10.091, 13.302], [0.398, 9.478, 13.677], [0.619, 9.265, 15.405], [8.083, 5.476, 17.004], [10.309, 10.319, 16.68], [9.289, 4.826, 9.805], [0.489, 5.265, 17.493], [7.312, 4.687, 14.218], [3.868, 4.362, 15.715], [6.583, 2.057, 12.721], [9.35, 6.882, 14.014], [8.111, 4.278, 15.644], [5.95, 4.808, 13.21], [4.647, 7.048, 14.857]]}, "structure_after_r2SCAN": {"cell_angstrom": [10.5, 10.5, 28.0], "elements": "O O O O O Si O Si O O O O Si O Si O Si O Si O O O O Si O Si Si Si O Si O O O Si O Si Si O Si Si O O Si O O Si O Si O O O O O O O Si Si O O O O Si O O O O O O Si O O Si O O O O Hf O Hf Hf Hf Hf O O O O O O O Hf O O O O O O Hf O Hf Hf O O O O O O Hf O O O O Hf O Hf O O O Hf O Hf O O O O Hf O O O O O Hf Hf Hf O O Hf Hf O O Hf O Hf Hf Hf O Al Ag O O O Al O O O O O Al O Ag Al Al Al", "tags": "111010001010100110011111111010010001111111010010001100111010000001000010112111222221212221211121221211112122112121212222221122122212111112112112111111111111111111", "positions_angstrom": [[4.424, 1.521, 10.915], [2.634, 7.589, 9.617], [6.201, 5.851, 11.626], [7.817, 4.798, 7.8], [0.018, 4.132, 11.974], [1.522, 1.25, 6.05], [5.402, 3.393, 7.544], [4.64, 0.647, 6.181], [4.324, 1.493, 13.595], [2.52, 8.545, 5.23], [4.088, 4.444, 9.633], [1.077, 5.396, 6.53], [3.77, 10.528, 10.698], [9.558, 6.74, 7.762], [8.636, 4.002, 6.644], [9.595, 1.02, 9.325], [2.127, 6.964, 10.973], [3.071, 0.876, 5.936], [10.462, 2.067, 8.403], [4.858, 8.177, 13.168], [1.884, 8.005, 12.194], [7.677, 6.826, 9.601], [0.197, 9.65, 10.972], [9.969, 5.404, 11.167], [0.308, 1.585, 11.662], [1.306, 9.551, 12.181], [5.866, 9.056, 12.32], [1.106, 8.886, 5.947], [8.827, 6.296, 11.934], [4.436, 5.568, 5.548], [0.708, 10.421, 5.487], [0.69, 3.019, 9.539], [4.964, 9.688, 5.547], [10.241, 6.297, 6.342], [1.336, 2.779, 5.444], [7.597, 0.911, 12.974], [3.559, 4.346, 11.121], [8.486, 0.474, 11.705], [5.02, 2.102, 12.293], [9.845, 0.534, 10.854], [3.113, 5.825, 11.598], [0.685, 6.323, 10.703], [2.011, 4.146, 6.076], [8.433, 1.304, 14.307], [1.316, 8.785, 7.574], [4.153, 4.334, 8.028], [2.4, 3.293, 11.454], [5.995, 3.208, 6.019], [0.04, 7.7, 5.564], [4.352, 5.691, 7.169], [7.185, 8.265, 11.788], [4.407, 3.097, 16.03], [7.597, 3.036, 5.914], [9.241, 5.176, 5.675], [2.96, 10.113, 9.369], [0.854, 2.988, 11.132], [7.392, 6.796, 11.182], [9.753, 3.099, 7.385], [2.264, 10.135, 15.671], [5.626, 4.54, 5.154], [3.855, 8.33, 7.469], [4.02, 8.399, 5.839], [4.667, 7.1, 5.103], [5.421, 1.825, 5.415], [1.115, 1.322, 7.595], [5.031, 9.568, 11.035], [2.792, 3.655, 7.43], [5.012, 0.698, 7.765], [2.661, 8.774, 8.491], [3.067, 4.83, 5.034], [4.74, 3.777, 12.187], [8.626, 5.834, 8.73], [4.453, 0.696, 16.868], [4.547, 5.564, 14.217], [2.305, 2.514, 22.734], [6.0, 9.018, 18.479], [4.107, 10.143, 18.533], [8.932, 8.894, 18.202], [7.555, 8.912, 22.307], [2.303, 6.326, 21.212], [0.554, 8.913, 22.31], [0.555, 3.662, 22.31], [7.555, 7.439, 20.919], [9.346, 0.797, 19.112], [0.554, 10.164, 20.725], [2.629, 10.436, 11.892], [0.555, 2.191, 20.92], [5.806, 7.767, 22.734], [0.555, 4.914, 20.727], [5.404, 7.365, 17.574], [9.302, 10.206, 22.681], [3.64, 8.276, 17.915], [2.466, 6.003, 19.056], [0.91, 8.29, 17.92], [9.304, 2.514, 22.733], [7.488, 0.883, 16.975], [4.055, 8.912, 22.311], [7.554, 2.189, 20.919], [3.222, 1.267, 15.212], [5.804, 6.326, 21.212], [5.777, 3.593, 18.586], [2.405, 3.338, 18.747], [5.934, 6.092, 19.061], [10.272, 8.049, 15.591], [2.304, 7.765, 22.736], [9.088, 6.226, 19.121], [5.803, 1.076, 21.209], [9.304, 7.765, 22.735], [5.769, 0.977, 19.047], [2.252, 10.891, 18.936], [4.052, 4.912, 20.728], [0.409, 10.173, 18.438], [7.554, 10.163, 20.724], [2.205, 6.899, 17.132], [4.052, 10.162, 20.726], [2.086, 4.885, 15.605], [2.302, 10.207, 22.684], [2.304, 1.077, 21.21], [0.555, 7.44, 20.92], [9.304, 1.077, 21.208], [5.804, 2.516, 22.734], [5.804, 4.958, 22.686], [5.81, 7.599, 15.739], [9.155, 3.573, 18.974], [7.554, 3.661, 22.31], [4.054, 2.19, 20.921], [9.633, 3.8, 15.103], [4.054, 7.438, 20.923], [7.552, 4.913, 20.726], [2.301, 4.957, 22.687], [7.667, 4.738, 18.591], [9.305, 6.326, 21.211], [7.597, 10.254, 18.642], [0.289, 2.867, 17.085], [7.531, 3.353, 16.615], [5.873, 2.163, 17.213], [3.918, 4.511, 18.771], [9.304, 4.955, 22.683], [2.938, 7.442, 15.375], [9.105, 1.871, 16.082], [5.805, 10.207, 22.683], [0.532, 4.16, 18.656], [9.557, 7.205, 17.356], [4.054, 3.661, 22.311], [4.117, 5.658, 17.056], [0.846, 3.644, 15.558], [1.36, 6.418, 13.926], [1.696, 2.348, 14.802], [6.545, 10.205, 13.262], [0.541, 9.793, 13.558], [0.643, 9.627, 15.276], [8.069, 5.871, 16.763], [10.296, 10.712, 16.492], [9.299, 4.868, 9.826], [0.465, 5.706, 17.336], [7.152, 4.816, 14.085], [3.82, 4.682, 15.543], [6.627, 2.142, 12.485], [9.274, 7.354, 13.814], [8.101, 4.618, 15.442], [5.819, 5.029, 13.079], [4.506, 7.355, 14.599]]}, "run_times": ["melt and quench of 2 cells with the learned potential PET-MAD, 64 runs (162 atoms): 2,179 to 6,500 s each on 4 vCPUs (AMD EPYC, Intel Xeon).", "r²SCAN relaxation, 127 runs (162 atoms): 92 to 948 s each on 16 vCPUs (AMD EPYC, Intel Xeon).", "HSE06 single point, 4 runs (162 atoms): 328 to 1,134 s each on 16 vCPUs (AMD EPYC, Intel Xeon)."]}